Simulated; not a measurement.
{"material": "amorphous SiO₂/largely crystalline HfO₂ with an oxide layer of 50% Yb and 50% Zr, at 3.6×10¹⁴ cations/cm²", "family": "thinner and thicker dipole layers between amorphous silica and largely crystalline hafnia", "design": {"dopant": "Zr", "codopant": "Yb", "share": 50, "cations": 4}, "added_cations_1e14_per_cm2": {"Yb": 1.81, "Zr": 1.81}, "method": "Learned potentials made this structure. NEP89 quenched the two films, and PET-MAD relaxed them, and then, with every mass set to 25 u, melted the middle of the stack at 5000 K, held it at 3200 K for 4.5 ps, cooled it to 1400 K in 9 ps and then to 100 K, and relaxed it. r²SCAN in VASP at 420 eV (PAW, Γ point, dipole correction) then relaxed it for up to 12 steps, towards 0.12 eV/Å. Atoms tagged 0 stayed where the potentials put them, and those tagged 2 moved as one body. A threshold shift is the vacuum step of a blank, which is the same stack with a layer of HfO₂, less this stack's. The learned potential is poor for open 4f shells, so it melted Lu in place of Yb, and only the DFT relaxation tells the two apart. There Yb is trivalent, with its 4f electrons held in the core, so their levels are left out of the gap. Our DFT code has no PAW file of Eu, Gd or Yb with 4f in the core, so VASP calculated these cells. The undoped ones are our DFT code's. The blank's layer has as many cations as this one. What HSE06 adds to the blank is taken from a blank with eight. No cell was tested for whether bonds still join the silica to the hafnia.", "check_against_measurements": "At this dose the method failed its check. With La, Al and Y, mean shifts from the blank were 0.165 V off, where predicting no shift gives 0.166, though the three came out in the measured order. From the stack with no layer, which wasn't the check's zero, they were 0.05 V off. The measured values were interpolated or scaled from other doses, and the other elements and quantities are unchecked at this one. No measured shift was compared for Yb. No measured shift was compared for Zr.", "limits": "There is no silicon channel, gate metal or fixed charge, and the layer was put at the interface by hand. The potentials have no explicit long-range electrostatics. PET-MAD's energies favour large dipoles more than r²SCAN's do, so it probably exaggerates differences between layers. The slab's free faces can set its gap. The melt's height is fixed by an assumed volume for each oxide, which the added thickness mostly repeats.", "note": "This is one small glass. Its step scatters from glass to glass by 0.6 to 1.2 V, depending on the layer, so only the mean of many is a prediction. A state's shares are of its weight inside VASP's PAW spheres, and another division would give other shares.", "zero_of_the_shifts": "The blank only adds HfO₂ to HfO₂, which should shift nothing, yet its vacuum step lies 0.21 ± 0.05 V from that of the stack with no layer, for an unknown cause. So the zero of these shifts is unsure by about that much, and those from the blank were mostly more negative than the measured ones. This layer's mean shift is negative from the blank and positive from the stack with no layer, so the calculation doesn't show which way it moves a threshold.", "threshold_shift_of_all_cells_V": {"mean": -0.121, "standard_error": 0.069, "cells": 128, "mean_from_the_stack_with_no_layer": 0.092}, "r2SCAN": {"vacuum_step_hafnia_less_silica_eV": -1.114, "slab_gap_eV": 4.469, "highest_filled_state_shares": {"O": 0.92, "Si": 0.0, "Hf": 0.07, "Zr": 0.0, "Yb": 0.0}, "lowest_empty_state_shares": {"O": 0.14, "Si": 0.0, "Hf": 0.82, "Zr": 0.04, "Yb": 0.0}, "threshold_shift_V": -0.26, "largest_force_left_eV_per_angstrom": 0.076, "dopants": {"Yb": {"effective_coordination_number": 4.38, "oxygen_bond_angstrom": 2.158, "share_of_its_oxygens_on_Si": 0.4, "share_of_its_oxygens_on_Hf": 0.6}, "Zr": {"effective_coordination_number": 4.39, "oxygen_bond_angstrom": 2.008, "share_of_its_oxygens_on_Si": 0.44, "share_of_its_oxygens_on_Hf": 0.56}}, "Si_O_Si_bridges": 43, "oxygens_on_one_Si": 10, "O_O_bonds": 0}, "structure_from_the_learned_potentials": {"cell_angstrom": [10.5, 10.5, 28.0], "elements": "O O O O Si O Si O O O O O Si O O Si Si Si O Si Si O O O Si O Si O O Si O O O Si O O O O O Si Si O O Si O O O O O Si Si O O O O O O Si Si O Si O O O Si Si O O Si O O Si O Hf Hf O O O O O O O O O O O O Hf O O Hf Hf O O O Hf Hf O O Hf O Hf Hf O Hf Hf Hf Hf O O Hf O Hf O O O O O O O O O O Hf O O O O Hf Hf Hf Hf O O O O Hf O Hf O O Hf O O Zr O O O O O Yb Yb Zr O O", "tags": "01001111001000010100011011110001001000001110110010001011111100011010110121211222221112211222122211121112112111222212111121112122211212222221211111111111111", "positions_angstrom": [[7.958, 3.794, 7.752], [6.31, 8.858, 10.121], [5.118, 6.359, 5.452], [9.864, 5.05, 6.201], [2.991, 9.486, 9.741], [0.83, 2.677, 9.876], [1.27, 2.421, 13.184], [7.352, 8.529, 12.432], [9.252, 0.925, 7.903], [0.346, 1.408, 5.77], [2.676, 1.969, 13.83], [6.62, 9.999, 7.766], [1.799, 3.466, 8.714], [5.679, 4.941, 7.541], [5.818, 0.955, 5.593], [2.006, 5.133, 12.543], [1.825, 1.175, 6.448], [6.808, 7.725, 11.142], [1.164, 7.209, 6.659], [4.845, 2.131, 6.144], [5.746, 4.946, 5.908], [6.582, 3.356, 9.811], [2.294, 5.091, 14.125], [1.703, 10.051, 6.453], [0.8, 1.178, 10.513], [5.477, 6.88, 11.492], [10.36, 7.214, 12.275], [7.788, 2.468, 12.137], [5.318, 7.782, 7.782], [0.31, 5.913, 7.233], [3.46, 8.271, 6.107], [1.981, 3.553, 12.121], [8.858, 8.914, 8.932], [5.643, 9.071, 8.715], [3.332, 8.46, 10.965], [2.117, 8.838, 8.532], [7.311, 4.863, 5.443], [4.976, 3.59, 5.392], [1.847, 2.175, 7.736], [2.095, 8.552, 6.934], [9.204, 7.443, 9.503], [9.185, 9.04, 14.452], [7.683, 0.856, 10.009], [9.296, 1.217, 6.274], [0.592, 5.78, 12.261], [3.218, 3.625, 9.43], [4.357, 10.012, 9.033], [9.771, 6.56, 8.258], [7.872, 6.845, 10.257], [6.4, 3.652, 8.225], [5.002, 7.804, 6.182], [8.697, 2.614, 5.698], [10.271, 7.583, 10.696], [8.28, 0.032, 5.724], [10.194, 0.145, 10.109], [0.651, 8.494, 12.901], [3.126, 5.857, 11.627], [8.847, 0.049, 9.201], [8.061, 8.018, 13.845], [2.485, 5.993, 16.701], [6.719, 10.214, 6.129], [3.318, 1.574, 5.87], [5.481, 2.404, 7.654], [0.795, 1.301, 12.115], [0.333, 9.08, 14.42], [8.514, 4.124, 6.255], [2.332, 0.454, 10.263], [6.064, 8.851, 5.504], [6.898, 2.067, 10.834], [9.027, 6.86, 13.147], [1.253, 4.799, 7.965], [3.95, 7.238, 11.918], [6.382, 2.492, 20.785], [8.878, 9.546, 18.456], [7.847, 2.49, 22.177], [10.265, 7.682, 18.967], [7.606, 6.075, 16.903], [1.129, 5.992, 20.788], [1.129, 9.497, 20.784], [1.132, 2.496, 20.794], [9.105, 9.506, 20.587], [3.893, 7.746, 22.543], [6.931, 7.659, 14.914], [2.601, 7.777, 18.482], [0.775, 0.086, 14.873], [6.699, 4.238, 22.607], [3.856, 9.507, 20.588], [0.841, 0.637, 16.816], [4.732, 4.318, 15.055], [3.891, 4.244, 22.554], [5.269, 7.741, 21.078], [7.851, 5.989, 22.176], [5.172, 9.425, 16.896], [1.454, 7.745, 22.596], [9.107, 2.493, 20.595], [5.263, 0.743, 21.077], [6.442, 4.469, 16.606], [5.407, 1.664, 11.311], [7.498, 4.02, 15.016], [0.013, 0.745, 21.079], [2.637, 4.263, 18.664], [6.554, 7.826, 16.992], [3.926, 9.452, 18.466], [6.704, 7.74, 22.603], [3.768, 6.035, 18.454], [6.523, 0.601, 16.488], [7.852, 9.494, 22.173], [4.005, 2.686, 18.467], [7.799, 7.789, 18.652], [10.361, 9.398, 17.1], [2.601, 5.992, 22.173], [6.378, 9.492, 20.788], [2.6, 2.494, 22.182], [9.139, 4.244, 22.551], [10.251, 4.233, 18.975], [1.447, 0.742, 22.606], [10.368, 2.441, 16.935], [7.739, 0.931, 18.266], [2.423, 10.389, 17.632], [7.809, 3.958, 18.084], [9.138, 0.742, 22.552], [5.228, 0.937, 14.965], [5.136, 4.357, 18.848], [8.91, 5.95, 18.447], [6.696, 0.743, 22.602], [5.048, 6.214, 16.738], [3.889, 0.745, 22.55], [1.451, 4.246, 22.608], [0.016, 7.745, 21.075], [9.054, 2.449, 18.506], [0.987, 7.62, 17.266], [0.015, 4.242, 21.082], [5.105, 7.677, 18.92], [9.106, 5.995, 20.591], [9.143, 7.746, 22.544], [3.859, 5.99, 20.591], [2.6, 9.497, 22.172], [3.856, 2.497, 20.596], [5.263, 4.239, 21.082], [10.356, 5.966, 17.034], [6.38, 5.988, 20.791], [4.049, 2.406, 15.214], [2.717, 2.444, 16.765], [4.781, 0.799, 18.951], [3.719, 6.11, 15.057], [7.705, 9.458, 16.769], [7.954, 1.275, 15.265], [5.465, 2.548, 16.961], [3.886, 7.429, 13.524], [10.302, 0.72, 18.917], [1.114, 4.206, 17.217], [3.545, 2.313, 10.963], [8.459, 2.661, 14.03], [1.194, 8.037, 15.33], [0.015, 2.962, 13.996]]}, "structure_after_r2SCAN": {"cell_angstrom": [10.5, 10.5, 28.0], "elements": "O O O O Si O Si O O O O O Si O O Si Si Si O Si Si O O O Si O Si O O Si O O O Si O O O O O Si Si O O Si O O O O O Si Si O O O O O O Si Si O Si O O O Si Si O O Si O O Si O Hf Hf O O O O O O O O O O O O Hf O O Hf Hf O O O Hf Hf O O Hf O Hf Hf O Hf Hf Hf Hf O O Hf O Hf O O O O O O O O O O Hf O O O O Hf Hf Hf Hf O O O O Hf O Hf O O Hf O O Zr O O O O O Yb Yb Zr O O", "tags": "01001111001000010100011011110001001000001110110010001011111100011010110121211222221112211222122211121112112111222212111121112122211212222221211111111111111", "positions_angstrom": [[7.958, 3.794, 7.752], [6.336, 8.869, 10.105], [5.118, 6.359, 5.452], [9.864, 5.05, 6.201], [2.991, 9.491, 9.728], [0.823, 2.691, 9.865], [1.446, 2.448, 13.169], [7.444, 8.593, 12.374], [9.252, 0.925, 7.903], [0.346, 1.408, 5.77], [2.901, 2.045, 13.754], [6.62, 9.999, 7.766], [1.799, 3.466, 8.714], [5.679, 4.941, 7.541], [5.818, 0.955, 5.593], [2.147, 5.166, 12.563], [1.825, 1.175, 6.448], [6.871, 7.753, 11.124], [1.164, 7.209, 6.659], [4.845, 2.131, 6.144], [5.746, 4.946, 5.908], [6.582, 3.361, 9.809], [2.557, 5.079, 14.121], [1.703, 10.051, 6.453], [0.828, 1.197, 10.513], [5.554, 6.89, 11.462], [10.5, 7.299, 12.246], [7.915, 2.525, 12.069], [5.318, 7.782, 7.782], [0.31, 5.913, 7.233], [3.46, 8.271, 6.107], [2.071, 3.605, 12.078], [8.858, 8.914, 8.932], [5.643, 9.071, 8.715], [3.364, 8.468, 10.932], [2.117, 8.838, 8.532], [7.311, 4.863, 5.443], [4.976, 3.59, 5.392], [1.847, 2.175, 7.736], [2.095, 8.552, 6.934], [9.244, 7.448, 9.503], [9.322, 9.209, 14.326], [7.677, 0.861, 9.992], [9.296, 1.217, 6.274], [0.752, 5.882, 12.366], [3.227, 3.613, 9.416], [4.357, 10.012, 9.033], [9.771, 6.56, 8.258], [7.925, 6.85, 10.262], [6.4, 3.652, 8.225], [5.002, 7.804, 6.182], [8.697, 2.614, 5.698], [10.365, 7.553, 10.648], [8.28, 0.032, 5.724], [10.182, 0.184, 10.156], [0.76, 8.646, 12.766], [3.233, 5.878, 11.601], [8.854, 0.054, 9.211], [8.203, 8.147, 13.778], [2.788, 6.203, 16.562], [6.719, 10.214, 6.129], [3.318, 1.574, 5.87], [5.481, 2.404, 7.654], [0.943, 1.333, 12.109], [0.474, 9.246, 14.29], [8.514, 4.124, 6.255], [2.335, 0.456, 10.213], [6.064, 8.851, 5.504], [6.948, 2.088, 10.833], [9.168, 6.976, 13.122], [1.253, 4.799, 7.965], [4.031, 7.275, 11.865], [6.726, 2.655, 20.601], [9.168, 9.711, 18.306], [8.191, 2.652, 21.994], [10.613, 7.856, 18.805], [7.892, 6.22, 16.811], [1.473, 6.155, 20.604], [1.474, 9.659, 20.601], [1.476, 2.658, 20.61], [9.449, 9.668, 20.403], [4.237, 7.909, 22.36], [7.093, 7.775, 14.861], [2.927, 7.898, 18.379], [0.942, 0.257, 14.724], [7.043, 4.4, 22.423], [4.2, 9.669, 20.404], [1.129, 0.783, 16.668], [5.033, 4.399, 14.93], [4.236, 4.407, 22.37], [5.613, 7.903, 20.894], [8.196, 6.152, 21.992], [5.44, 9.539, 16.762], [1.798, 7.908, 22.413], [9.452, 2.656, 20.411], [5.607, 0.905, 20.893], [6.752, 4.608, 16.492], [5.473, 1.693, 11.365], [7.779, 4.186, 14.885], [0.357, 0.908, 20.896], [2.975, 4.423, 18.451], [6.828, 7.956, 16.935], [4.203, 9.578, 18.3], [7.049, 7.903, 22.419], [4.076, 6.181, 18.302], [6.748, 0.727, 16.436], [8.196, 9.656, 21.99], [4.33, 2.85, 18.311], [8.149, 7.935, 18.533], [10.605, 9.572, 16.94], [2.946, 6.155, 21.99], [6.723, 9.654, 20.604], [2.944, 2.656, 21.998], [9.483, 4.407, 22.367], [10.595, 4.393, 18.795], [1.792, 0.905, 22.422], [10.692, 2.605, 16.773], [8.083, 1.09, 18.145], [2.679, 10.331, 17.34], [8.147, 4.095, 17.923], [9.483, 0.904, 22.368], [5.483, 1.038, 14.887], [5.468, 4.51, 18.698], [9.256, 6.12, 18.284], [7.04, 0.905, 22.419], [5.349, 6.309, 16.618], [4.234, 0.908, 22.366], [1.795, 4.409, 22.425], [0.361, 7.908, 20.891], [9.394, 2.613, 18.338], [1.314, 7.837, 17.121], [0.36, 4.404, 20.899], [5.44, 7.832, 18.752], [9.45, 6.158, 20.407], [9.488, 7.909, 22.36], [4.203, 6.153, 20.407], [2.944, 9.66, 21.988], [4.2, 2.66, 20.412], [5.608, 4.401, 20.898], [10.687, 6.169, 16.886], [6.724, 6.151, 20.608], [4.323, 2.506, 15.089], [3.02, 2.497, 16.661], [5.073, 0.937, 18.741], [4.028, 6.186, 14.949], [7.938, 9.602, 16.686], [8.172, 1.421, 15.225], [5.761, 2.703, 16.824], [3.997, 7.528, 13.457], [10.662, 0.892, 18.741], [1.421, 4.384, 17.013], [3.608, 2.308, 10.954], [8.66, 2.755, 13.938], [1.345, 8.2, 15.177], [0.211, 3.056, 13.959]]}, "run_times": ["melt and quench of 2 cells with the learned potential PET-MAD, 64 runs (155 atoms): 2,494 to 3,785 s each on 4 vCPUs (AMD EPYC, Intel Xeon).", "r²SCAN relaxation in VASP, 128 runs (155 atoms): 905 to 5,719 s each on 16 vCPUs (AMD EPYC, Intel Xeon).", "HSE06 single point in VASP, 4 runs (155 atoms): 1,157 to 1,692 s each on 16 vCPUs (AMD EPYC, Intel Xeon)."]}